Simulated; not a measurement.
{"series": "Decomposition of Al(CH3O)(L)2 in the gas", "what_changes": "the ligand L", "about": "These values are gathered from the members' own records, and the series may have further members that aren't given here. A pair of members is compared in the methods that have both. The methods disagree on it if two put it in opposite orders, each by more than any stated margin, and it's otherwise too close to tell if one is within that margin. Signs are counted likewise. A percentage is null where the mean size is within the margin. Agreement between methods doesn't show that they're right.", "quantities": [{"quantity": "log10 of the forward rate per second of the first step of decomposition, or of a ceiling on it, at 300 °C", "methods_and_checks": ["Single points in Gaussian bases in the DFT code, on PBE0-D3(BJ) structures, for the single steps that a search with the learned potential OrbMol-v2 found likeliest. Saddles have transition-state theory's rates, and bonds that break without one a ceiling, from rejoining at every collision. The rates are for 10 Pa of the vapour in 100 Pa of N2, and are forward ones alone, so less is lost where the products rejoin. Surfaces, chains and routes of several steps aren't counted, and can be far faster. Against 5 measured rates of silanes' and aluminium alkyls' eliminations at high pressure, the rates were off by a mean factor of 18.1 in ωB97M-V, 19.8 in PBE0-D3(BJ) and 86.0 in r²SCAN-D4. As free-energy barriers, in ωB97M-V, 8 differences between them of over 0.2 eV (0.68 on average) were 29% off, and 100% had the right sign. So ωB97M-V missed our pass mark (tenfold, with differences under 50% off and 85% right in sign). No transition metal's rate was checked, nor the slowing at low pressure."], "members": [{"member": "Al(C2H5)2(CH3O)", "note": "In ωB97M-V at 300 °C the fastest is Al(C2H5)2(CH3O) → AlH(C2H5)(CH3O) + C2H4, which has the rate of its saddle. It's for single molecules, with no oligomer counted.", "ωB97M-V": -1.4, "PBE0-D3(BJ)": -0.7, "r²SCAN-D4": 0.3, "ωB97M(2)": -1.9, "CCSD(T)": -1.6}, {"member": "Al(CH3CH(CH2)CH3)2(CH3O)", "note": "In ωB97M-V at 300 °C the fastest is Al(CH3CH(CH2)CH3)2(CH3O) → Al(CH3CH(CH2)CH3)(CH3O)(CH3) + CH3CHCH2, which has the rate of its saddle. It's for single molecules, with no oligomer counted.", "ωB97M-V": -1.9, "PBE0-D3(BJ)": -1.3, "r²SCAN-D4": 0.3, "ωB97M(2)": -2.5, "CCSD(T)": -2.3}, {"member": "Al(CH3O)(CH3)2", "note": "In ωB97M-V at 300 °C the fastest is Al(CH3O)(CH3)2 → AlH(CH3)2 + HCHO, which has the rate of its saddle. It's for single molecules, with no oligomer counted.", "ωB97M-V": -4.7, "PBE0-D3(BJ)": -4.7, "r²SCAN-D4": -4.1, "ωB97M(2)": -4.7, "CCSD(T)": -4.9}, {"member": "Al(CH3O)Cl2", "note": "In ωB97M-V at 300 °C the fastest is Al(CH3O)Cl2 → AlHCl2 + HCHO, which has the rate of its saddle. It's for single molecules, with no oligomer counted.", "ωB97M-V": -3.8, "PBE0-D3(BJ)": -3.8, "r²SCAN-D4": -3.7, "ωB97M(2)": -3.9, "CCSD(T)": -4.2}, {"member": "Al(CH3O)I2", "note": "In ωB97M-V at 300 °C the fastest is Al(CH3O)I2 → AlHI2 + HCHO, which has the rate of its saddle. It's for single molecules, with no oligomer counted.", "ωB97M-V": -3.9, "PBE0-D3(BJ)": -3.9, "r²SCAN-D4": -3.7, "ωB97M(2)": -4.1, "CCSD(T)": -4.3}, {"member": "Al(N(CH3)2)2(CH3O)", "note": "In ωB97M-V at 300 °C the fastest is Al(N(CH3)2)2(CH3O) → AlH(N(CH3)2)(CH3O) + CH3NCH2, which has the rate of its saddle. It's for single molecules, with no oligomer counted.", "ωB97M-V": -3.3, "PBE0-D3(BJ)": -2.7, "r²SCAN-D4": -1.7, "ωB97M(2)": -3.7, "CCSD(T)": -3.6}, {"member": "AlH2(CH3O)", "note": "In ωB97M-V at 300 °C the fastest is AlH2(CH3O) → AlH3 + HCHO, which has the rate of its saddle. It's for single molecules, with no oligomer counted.", "ωB97M-V": -4.6, "PBE0-D3(BJ)": -5.0, "r²SCAN-D4": -5.2, "ωB97M(2)": -4.5, "CCSD(T)": -4.6}], "agreement": {"margin": 0.5, "all methods": {"on_each_member's_sign": {"agree": 5, "disagree": 0, "too_close_to_tell": 2}, "on_each_pair's_order": {"agree": 12, "disagree": 0, "too_close_to_tell": 9}}, "PBE0-D3(BJ) against ωB97M-V": {"on_each_member's_sign": {"agree": 7, "disagree": 0}, "on_each_pair's_order": {"agree": 17, "disagree": 0, "too_close_to_tell": 4}, "mean_difference": 0.214, "mean_absolute_difference_as_percent_of_the_mean_size": 9.7, "mean_absolute_difference_in_changes_between_members_as_percent_of_their_mean_size": 32.1}, "r²SCAN-D4 against ωB97M-V": {"on_each_member's_sign": {"agree": 5, "disagree": 0, "too_close_to_tell": 2}, "on_each_pair's_order": {"agree": 15, "disagree": 0, "too_close_to_tell": 6}, "mean_difference": 0.829, "mean_absolute_difference_as_percent_of_the_mean_size": 29.7, "mean_absolute_difference_in_changes_between_members_as_percent_of_their_mean_size": 81.8}, "ωB97M(2) against ωB97M-V": {"on_each_member's_sign": {"agree": 7, "disagree": 0}, "on_each_pair's_order": {"agree": 15, "disagree": 0, "too_close_to_tell": 6}, "mean_difference": -0.243, "mean_absolute_difference_as_percent_of_the_mean_size": 8.1, "mean_absolute_difference_in_changes_between_members_as_percent_of_their_mean_size": 21.4}, "CCSD(T) against ωB97M-V": {"on_each_member's_sign": {"agree": 7, "disagree": 0}, "on_each_pair's_order": {"agree": 15, "disagree": 0, "too_close_to_tell": 6}, "mean_difference": -0.271, "mean_absolute_difference_as_percent_of_the_mean_size": 8.1, "mean_absolute_difference_in_changes_between_members_as_percent_of_their_mean_size": 11.3}}}]}